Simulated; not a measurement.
{"formula": "ScZrV2O6", "space_group": "P1", "property": "Bader charges", "method": {"name": "r²SCAN+U (U = 1 eV on V), with Bader's analysis of the density", "program": "our DFT code", "known_error": "In our tests on over 100 crystals, our DFT code's and VASP's mean charges of an element differed by 0.01 e in the median, and by about 0.3 e at most, in perchlorates, where our DFT code's match a calculation with all the electrons."}, "notes": ["Sites are numbered by element in the order of the structure's list, and are given only where an element's atoms differ by 0.05 e or more.", "A Bader charge is not an oxidation state: in a salt it's usually smaller, and in an alloy it also counts how the atoms share the space.", "Our own script averages the atoms' charges, and gives any maximum of the density on a bond between two like atoms of a non-metal or metalloid to those atoms.", "The remaining notes are on the crystal's structure and ground state.", "In our tests on oxides, the gap in r²SCAN with a U missed measured ones by 0.5 eV on average, and was about as often too wide as too narrow.", "r²SCAN+U can choose the wrong magnetic order, or give one to a crystal that really has none.", "With a U, an order of the d orbitals can distort a crystal far more than it really does."], "caution": "The crystal's structure or ground state is in some doubt; see the notes after the results.", "structure": {"cell": {"a": 5.232, "b": 5.249, "c": 5.595, "alpha": 117.37, "beta": 90.07, "gamma": 119.6}, "sites": [["Sc", "1a", 0, 0, 0], ["Zr", "1a", 0.5035, 0.9995, 0.5025], ["V", "1a", 0.2998, 0.5914, 0.8908], ["V", "1a", 0.7981, 0.5865, 0.3855], ["O", "1a", 0.0971, 0.7743, 0.1735], ["O", "1a", 0.1957, 0.7675, 0.6839], ["O", "1a", 0.3942, 0.4868, 0.1753], ["O", "1a", 0.5782, 0.4821, 0.6854], ["O", "1a", 0.6903, 0.0815, 0.181], ["O", "1a", 0.9031, 0.0932, 0.6814]], "relaxed_in": "r²SCAN+U (U = 1 eV on V)", "starting_structure": "a calculated one from the Alexandria database"}, "values": {"mean_charges_e": {"Sc": 2.09, "Zr": 2.62, "V": 1.76, "O": -1.37}, "charges_of_unlike_sites_e": {"V1": 1.91, "V2": 1.6}, "mean_basin_volumes_Å3": {"Sc": 8.5, "Zr": 10.3, "V": 8.9, "O": 12.8}}, "ground_state": {"method": "r²SCAN+U", "program": "our DFT code", "energy_above_hull_meV_per_atom": 38, "magnetic_order": "antiferromagnetic"}, "notes_on_the_results": {"notes": ["The remaining notes are on the crystal's structure and ground state.", "The crystal's relaxation began in space group R3 with 10 atoms in the primitive cell, and didn't keep that symmetry.", "Against the structure on which the magnetic orders were first compared, the lowest one's relaxation strains the crystal by up to 1.0%."]}, "run_times": {"this_property": ["Our DFT code, r²SCAN+U single point with Bader charges (20 atoms, 256 k-points, spin-polarised): 85 s on 16 vCPUs (AMD EPYC)."]}}